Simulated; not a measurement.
{"property": "migration barrier, by several methods", "host": "AlN", "host_structure": "wurtzite", "defect": "interstitial Ag", "charge": 1, "unpaired_electrons": 0, "definition": "The highest point of the lowest path that was found on which the guest can travel without end in at least one direction, counted from the defect's lowest form (a form is a relaxed local minimum), at a fixed charge and spin. As for diffusion in equilibrium, the path needn't pass through that form, though a guest that starts there has to get out of it first. The guest may take a host atom's site while that atom stays beside it (within 3.3 Å for the lowest form, unless the path has a lower one, and about 4.7 Å on the way, or 0.3 Å more in the larger cell). It leaves out the energy to form the defect, and any trapping at others. That path is r²SCAN's, for travel within the (0 0 1) plane. A rough first look in r²SCAN tried the charges +2, +1 and 0. This one was taken as the lowest of those over part of the gap. It needn't be the stable one at a given Fermi level.", "in_every_method": "The structures are r²SCAN's, in fixed supercells on the host's r²SCAN lattice, and the other methods' values are at those. A method shares the doubts of those that it builds on. There is no zero-point, thermal or spin–orbit term, and the two functionals have no added dispersion term. The values are for supercells with no spin polarisation, and a state with opposite moments on two parts of the defect can be lower. A charged cell has a uniform background, and no correction, which would nearly cancel in a barrier.", "check_against_measurements": "Only the two functionals were set against measurements of anything like this defect. The search can miss a lower form or path, which no later method would mend, and a measured barrier can include trapping or be along a harder direction.", "methods": [{"method": "r²SCAN", "program": "dft", "how": "Plane-wave PAW DFT, on the host's r²SCAN lattice, with the supercell fixed and all atoms free. Forms were relaxed from many starts and joined by climbing-image elastic bands, in r²SCAN at 420 eV, in 96 sites with one mean-value k-point. The search then went on from its low forms and hops in 300 sites with the Γ point. In all it took 87 relaxations and 63 bands in r²SCAN. r²SCAN's barrier is from single points on the deciding structures, at 520 eV with one mean-value k-point. Those runs were made earlier, and aren't among the times below.", "known_error": "It missed 10 loosely measured barriers of interstitials, most in nitrides, by 0.43 eV on average (at worst 1.15 too low).", "barrier_eV": 0.91}, {"method": "HSE06", "program": "dft", "how": "r²SCAN's value, plus the change from r²SCAN to HSE06 in self-consistent single points, in 96 sites at 520 eV with one mean-value k-point.", "known_error": "With its own structures it did about as well as r²SCAN on those.", "barrier_eV": 0.9}, {"method": "RPA+ on r²SCAN's orbitals", "program": "dft", "how": "r²SCAN's value, plus the change from r²SCAN to exact exchange with random-phase correlation and a local short-range correction, evaluated once on r²SCAN's orbitals. That is for the whole cell of 96 sites at 500 eV, without the cores' correlation, at the one k-point (½, ½, 0).", "known_error": "It wasn't checked on this sort of defect, and was no nearer than r²SCAN to other guests' measured barriers. Another k-point moved its change by up to 0.24 eV in a test with a small gap, and by 0.03 or less in four others.", "barrier_eV": 1.02, "each_run_with_its_scf": ["7.8 minutes on 32 vCPUs, with 16 GiB", "8.8 minutes on 32 vCPUs, with 16 GiB"]}, {"method": "RPA+ on HSE06's orbitals", "program": "dft", "how": "HSE06's value, plus the change from HSE06 to exact exchange with random-phase correlation and a local short-range correction, evaluated once on HSE06's orbitals. That is for the whole cell of 96 sites at 500 eV, without the cores' correlation, at the one k-point (½, ½, 0).", "known_error": "It wasn't checked on this sort of defect, and was no nearer than r²SCAN to other guests' measured barriers. Other k-points moved its change by up to 0.05 eV in five hops in Si and Ge.", "barrier_eV": 1.02, "each_run_with_its_scf": ["9.6 minutes on 32 vCPUs, with 22 GiB", "10.6 minutes on 32 vCPUs, with 22 GiB"]}, {"method": "CCSD(T) embedded in RPA+", "program": "dft", "how": "The value in RPA+ on HSE06's orbitals, plus the change when coupled cluster with singles, doubles and perturbative triples replaces it for 66 electrons on and around 1 Ag, 6 N and 5 Al, in the same cell and at the same k-point. It keeps about 8 to 11 virtual natural orbitals for each occupied one, with an MP2 correction for more. The rest of the crystal stays in RPA+.", "known_error": "It wasn't checked on this sort of defect, and was no nearer than r²SCAN to other guests' measured barriers. A larger region or more virtual orbitals moved it by up to 0.03 eV in five simple closed-shell hops.", "barrier_eV": 0.99, "each_run_with_its_scf_and_rpa": ["40.0 minutes on 32 vCPUs, with 42 GiB", "39.8 minutes on 32 vCPUs, with 42 GiB"]}], "warnings_in_those_runs": {"correlation_precision": "With these settings, the correlated method runs partly below double precision."}, "structures": {"about": "r²SCAN's places in the smaller cell, in Å, of the atoms near the change, at the minimum and then at the saddle, where like atoms are paired by nearness. The saddle needn't lie beside the minimum, so the arrows needn't show a single hop, and an atom's periodic image may be nearer to the guest than the place that is shown. A star marks CCSD(T)'s region.", "unit_cell_ang": [[3.107, 0.0, 0.0], [-1.553, 2.69, 0.0], [0.0, 0.0, 4.978]], "supercell_ang": [[0.0, 0.0, 9.957], [0.0, 10.762, 0.0], [-9.32, 5.381, 0.0]], "atoms": ["Ag* 0.00 0.00 0.00 → 0.22 -0.76 0.01", "N* 0.75 -2.25 1.02 → 0.74 -2.24 1.62", "Al* 0.78 -2.29 -0.95 → 0.79 -2.30 -1.82", "N* 0.78 -4.07 -1.49 → 0.77 -4.10 -1.59", "Al* 0.77 -4.06 1.59 → 0.77 -4.07 1.67", "Al* 2.33 -1.35 1.59 → 2.36 -1.34 1.71", "N* 2.34 -1.35 -1.48 → 2.37 -1.32 -1.60", "Al* -0.82 -1.45 1.83 → -0.91 -1.42 1.99", "N* -0.78 -1.39 -1.66 → -0.87 -1.40 -1.80", "N* -0.81 0.47 1.83 → -0.79 0.41 1.63", "N* 0.84 -2.28 -3.98 → 0.84 -2.29 -3.87", "Al* -0.88 0.51 -1.99 → -0.82 0.49 -1.82", "N 0.82 1.37 -1.66 → 0.82 1.37 -1.61", "Al 0.83 -2.29 4.11 → 0.84 -2.29 3.95", "Al 0.85 1.44 1.83 → 0.80 1.37 1.71", "Al 0.78 -4.06 -3.38 → 0.79 -4.18 -3.52", "N 2.32 0.47 1.02 → 2.32 0.45 1.01", "Al 2.36 -1.36 -3.38 → 2.45 -1.30 -3.52", "Al 2.38 0.47 -0.95 → 2.36 0.47 -0.94", "N 0.78 -4.05 3.48 → 0.78 -4.12 3.59", "Al -0.78 -1.46 -3.60 → -0.84 -1.38 -3.81", "N 2.33 -1.35 3.49 → 2.41 -1.31 3.62", "N -0.78 -1.44 3.71 → -0.83 -1.38 3.90", "N -2.31 -2.24 1.01 → -2.32 -2.24 1.04", "Al 2.33 -4.94 -0.89 → 2.32 -4.93 -0.90", "Al -2.32 -2.23 -0.91 → -2.32 -2.24 -0.91", "Al -0.78 -4.95 -0.89 → -0.77 -4.94 -0.89", "N -0.78 -4.94 1.00 → -0.77 -4.94 1.00", "Al 3.89 -2.24 -0.89 → 3.87 -2.24 -0.90", "N 2.33 -4.93 0.99 → 2.31 -4.93 1.00", "N 3.88 -2.24 1.00 → 3.86 -2.23 1.00", "N -2.42 1.40 -1.66 → -2.39 1.38 -1.59", "Al -2.40 1.38 1.73 → -2.36 1.35 1.67"]}, "run_times": ["r²SCAN single point, in the DFT code, 2 runs (97 atoms): 10 s each on 16 vCPUs (AMD EPYC).", "HSE06 single point, in the DFT code, 2 runs (97 atoms): 35 to 40 s each on 16 vCPUs (AMD EPYC).", "RPA+ single point on r²SCAN's orbitals, in the DFT code, 2 runs (97 atoms): 469 to 533 s each on 32 vCPUs (AMD EPYC).", "RPA+ single point on HSE06's orbitals, in the DFT code, 2 runs (97 atoms): 574 to 634 s each on 32 vCPUs (AMD EPYC).", "CCSD(T) within RPA+ single point on HSE06's orbitals, in the DFT code, 2 runs (97 atoms): 2,391 to 2,401 s each on 32 vCPUs (AMD EPYC)."]}